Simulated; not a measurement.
{"formula": "Mg4IrPd3", "space_group": "P4/mmm", "property": "Mössbauer parameters", "of": {"nucleus": "193Ir"}, "method": {"name": "r²SCAN", "program": "dft", "known_error": "These runs use's own PAW data, which differ from the ground state's."}, "notes": ["Spin–orbit coupling is left out, which can move the gradients at and beside Ir. In our tests it moved some heavy elements' by next to nothing, and Bi's in Bi₂Se₃ by over half."], "caution": "The crystal's structure or ground state is in some doubt; see the notes after the results.", "values": {"sites": {"Ir": {"isomer_shift_mm_per_s": -0.38, "quadrupole_splitting_mm_per_s": 1.21, "Vzz_1e21_V_per_m2": 7.81, "asymmetry": 0, "Vzz_axis": "along c"}}}, "structure": {"cell": {"a": 3.164, "c": 12.309}, "sites": [["Mg", "2g", 0, 0, 0.1189], ["Mg", "2g", 0, 0, 0.3735], ["Ir", "1c", 0.5, 0.5, 0], ["Pd", "1d", 0.5, 0.5, 0.5], ["Pd", "2h", 0.5, 0.5, 0.2493]], "relaxed_in": "r²SCAN", "starting_structure": "a calculated one from the Alexandria database"}, "ground_state": {"method": "r²SCAN", "program": "dft", "energy_above_hull_meV_per_atom": 8, "magnetic_order": "none"}, "notes_on_the_results": {"notes": ["The parameters are for atoms at rest. Velocities are for the γ ray of 73 keV. The splitting has the sign of eQVzz, for the ground level's tabulated quadrupole moment Q of +751 mb (Stone, IAEA, INDC(NDS)-0833, 2021).", "By Löwdin's projections in the DFT code, Ir's d orbitals hold 8.66 electrons, and dxy + dx²−y² − (dxz + dyz)/2 − dz² is −0.06, with z along the axis of Vzz. These counts move charge from anions to cations, so they compare only between sites with like neighbours, and to about 0.03 electron. A positive imbalance makes Vzz more positive, but uneven p orbitals, which aren't counted, often outweigh it.", "The isomer shift is against Ir metal, from the density at the nucleus by a straight line that is fitted to the measured shifts of 7 sites. So few sites make the known error itself unsure, and five of them are complex ions, which we calculated in salts of our own choice.", "The remaining notes are on the crystal's structure and ground state.", "The crystal lies 8 meV per atom above another structure of this formula, one built by analogy with a form of Li₃Mg₄Ir, in space group P4/mmm too but with its atoms arranged differently."]}, "run_times": {"this_property": ["r²SCAN single point with electric field gradients (8 atoms, 3,240 k-points): 80 s on 4 vCPUs (Intel Xeon).", "r²SCAN single point with electric field gradients on a coarser k-mesh as a check (8 atoms, 1,536 k-points): 48 s on 4 vCPUs (Intel Xeon).", "r²SCAN single point (8 atoms, 726 k-points): 21 s on 4 vCPUs (AMD EPYC).", "Together these used 9.9 vCPU-minutes."]}}